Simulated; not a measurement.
{"step": "AlCl* + H* → Al* + HCl*", "face": "Al₃Ta(110)", "about": "Part of a network of reactions for the thermal atomic layer deposition of Al3Ta on itself. The slab was cut from the crystal at rev-vdW-DF2's lattice (a = 3.846, c = 8.550 Å), and is 8.1 Å thick, with its lowest 57% of atoms held and Al outermost. In rev-vdW-DF2 it had the lowest surface energy of 23 endings of 9 low-index faces that aren't polar, each in its smallest cell, at chemical potentials midway between those of the film's equilibria with its two neighbouring solids. In rev-vdW-DF2's tests of this slab with Cl, CO and an adatom, a finer k-mesh than the energies' moved an energy of adsorption by up to 0.01 eV (0.7%), a wider cell (where the site was the same) by 0.01 eV (0.6%), and more held layers by 0.04 eV (2.3%), where the percentages are of those energies' mean size.", "method": "Plane-wave PAW DFT in our DFT code. rev-vdW-DF2 made the structures and vibrations, from starts that learned potentials proposed, and r²SCAN+rVV10, optB88-vdW and RPBE are single points on those structures. optB88-vdW is close kin to rev-vdW-DF2, so their agreement shows little, and RPBE has no dispersion, so it binds large fragments too weakly. A star marks what is adsorbed. Each fragment is alone in its cell on a clean face, where a film that grows is crowded and rough. Energies are electronic, with no zero-point energy unless they say so. The slab is Al66Ta18, with its lowest 48 atoms held, in a cell of 1.40 nm² by 25 Å, with a dipole correction. Its k-mesh is 2×2 shifted for structures and 3×3 for energies, which are extrapolated from a Gaussian smearing of 0.2 eV. Each energy had a search for lower electronic states. rev-vdW-DF2's also tested for a magnet, and the other methods have spin only where it found one. Wavenumbers are with the slab held still, so by the reduced mass the stretch of a bond to one of its atoms is too low, by up to about half where that atom is much the lighter. Reactants and products are each at their lowest found, and apart, from runs that aren't among those timed here. Atoms count as bonded within 1.22 times the sum of their covalent radii plus 0.1 Å, and hollows of different stacking aren't told apart.", "search": "The learned potential PET-MAD began 36 scans and 80 guesses with the bonds half made, and refined the lowest. Another learned potential climbed from 32 copies of the lowest tops. DFT tried 2 of the lowest paths, and a lower one may exist. Moves between sites and conformers are taken to be faster than the step. One calculator jumped between all these structures, which is the likely cause of any warning on its trajectory's energy.", "known_errors": ["Against 15 barriers of small molecules on Ru, Rh, Ir and NiAl, derived from measurements (three are those of functionals that match molecular beams, one of them RPBE), the mean absolute error was 0.41 eV (46% of the mean size) in rev-vdW-DF2, 0.50 (55%) in r²SCAN+rVV10, 0.35 (39%) in optB88-vdW and 0.16 (18%) in RPBE. On average rev-vdW-DF2 put the 7 from the gas 0.56 eV (77%) too low, the 5 splittings on the surface 0.29 eV (31%) too low and the 3 recombinations 0.28 eV (22%) too high. In rev-vdW-DF2, 29 differences between them of over 0.2 eV (0.87 on average) were 58% off, and 86% had the right sign. So rev-vdW-DF2 missed our pass mark (0.2 eV and 25%, with differences under 50% off and 85% right in sign). RPBE met it. Trends between faces are barely tested. No measured case had a halogen, a precursor or a large ligand, or was on Mo or a silicide.", "In all 26 whole reactions that were checked against tabulated enthalpies (of metal halides, carbonyls and RuO₄), all four methods put the way from the gaseous precursor to the film too far uphill, by a mean 1.6 to 1.9 eV a molecule (47% to 57% of the mean size). Their spread doesn't show this error, and how it's shared among the steps is unknown.", "A random 162 steps were searched again on PET-MAD alone, about three times as hard and from another seed. In rev-vdW-DF2 its top was over 0.1 eV lower (about 14% of a typical barrier) in 24, and that much higher in 11. Only 10 of the lower ones were converged saddles that lead to the products, and those were at most 0.5 eV lower.", "As a test of the program alone, VASP made r²SCAN+rVV10 single points on the same structures for 1099 steps of smaller fragments without spin. Its barriers differed from our DFT code's by a mean 0.004 eV (0.6% of their mean size), and by at most 0.03."], "outcome": "On the lowest proposed path DFT couldn't converge this step's saddle, so the barrier is only an estimate, which may be too high or too low. The top is no stationary point: DFT relaxed it with its reacting coordinates held where PET-MAD's path was highest, and with springs on any other bond within the adsorbate that was about to part. Its distances from the slab were held too, as a first relaxation slid away from that point or was otherwise unsound. ", "reaction_energy_eV": {"rev-vdW-DF2": 1.0, "r²SCAN+rVV10": 1.1, "optB88-vdW": 1.08, "RPBE": 0.88, "range": "0.22 eV, 22% of their mean size (0.10 eV without RPBE)", "signs": "agree"}, "in_rev-vdW-DF2": {"apart": {"AlCl*": "Al to 4 Al and 1 Ta", "H*": "H to 2 Al", "Al*": "Al to 5 Al", "HCl*": "no bond to the slab"}, "at_the_top": {"bonds_to_the_slab_Å": {"Al1–Al(s)": [2.61, 2.78, 2.79, 2.88, 2.89]}, "own_bonds_Å": {"Cl2–H3": 1.28}, "bader_charge_e": -0.07, "bader_charges_e": {"Al1": -0.01, "Cl2": -0.34, "H3": 0.27}, "work_function_eV": {"clean": 4.01, "with_it": 4.14}, "largest_move_of_a_slab_atom_Å": 0.24, "wavenumbers_cm-1": "339i 287i 15 45 74 90 208 219 2806"}}, "run_times": ["a search for a fragment's poses with the learned potential PET-MAD (86 atoms): 132 s on 16 vCPUs (Intel Xeon).", "a search for a step's saddles with the learned potential PET-MAD (87 atoms): 3,479 s on 16 vCPUs (AMD EPYC).", "rev-vdW-DF2 search for a saddle and its ends in our DFT code, with the learned potential PET-MAD choosing the steps (87 atoms): 685 s on 16 vCPUs (AMD EPYC).", "rev-vdW-DF2 relaxation of a slab in our DFT code (84 atoms): 35 s on 16 vCPUs (AMD EPYC).", "rev-vdW-DF2 single point on a slab in our DFT code, with a search for lower electronic states, 3 runs (84 to 87 atoms): 18 to 240 s each on 16 vCPUs (AMD EPYC).", "r²SCAN+rVV10 single point on a slab in our DFT code, with a search for lower electronic states, 2 runs (84 to 87 atoms): 126 to 129 s each on 16 vCPUs (AMD EPYC).", "optB88-vdW single point on a slab in our DFT code, with a search for lower electronic states, 2 runs (84 to 87 atoms): 29 to 78 s each on 16 vCPUs (AMD EPYC).", "RPBE single point on a slab in our DFT code, with a search for lower electronic states, 2 runs (84 to 87 atoms): 28 to 94 s each on 16 vCPUs (AMD EPYC, Intel Xeon).", "searches for saddles and their ends with a learned potential, and not DFT (87 atoms): 27 s on one shared H100.", "rev-vdW-DF2 relaxation of a held top in our DFT code, with the learned potential PET-MAD choosing the steps (87 atoms): 409 s on 16 vCPUs (Intel Xeon).", "rev-vdW-DF2 force constants of an adsorbate by finite differences in our DFT code (87 atoms): 386 s on 16 vCPUs (AMD EPYC)."]}